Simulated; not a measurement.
{"formula": "Sr5CaAs4", "space_group": "Immm", "property": "optical response and colour of a metal", "method": {"name": "r²SCAN+rVV10", "program": "dft", "known_error": "In our tests on 21 metals, its reflectance near 633 nm missed the measured one by 4 percentage points in the median, but by 19 to 28 in copper, TiN and AuAl₂, and in an earlier test by 38 in VN."}, "notes": ["The spectrum is that of independent particles, without local fields or spin–orbit coupling. The free electrons' damping isn't calculated, but taken as 0.1 eV. The transitions between bands are smeared by 0.1 eV, and their lifetimes, which would smooth peaks and dips, are left out.", "A reflectance is a flat surface's at normal incidence, and the colour is that of its mirror reflection in daylight. They and ε are means over polarisations. The film is free-standing and has that mean ε, and the sunlight is AM1.5G. The sphere is far smaller than the wavelength, and a value for a range is a mean over photon energy."], "caution": "Some of these results are doubtful; see the notes after them.", "values": {"unscreened_plasma_energy_of_free_electrons_eV": null, "polarisation_of_plasmon_and_onset": "none, as they are those of the mean ε", "lowest_plasmon_eV": null, "interband_onset_eV": null, "reflectance_percent": {"450 nm": 32, "550 nm": 32, "633 nm": 28, "650 nm": 27}, "permittivity_at_633_nm": {"ε1": 9.9, "ε2": 2.6}, "interband_ε2": {"0.5 eV": 0.61, "0.75 eV": 0.66, "1 eV": 0.73, "1.25 eV": 1.1, "1.5 eV": 2.0, "2 eV": 2.7, "3 eV": 8.5, "5 eV": 5.6}, "colour_CIELAB": {"L*": 62, "a*": -3, "b*": -2, "C*": 4}, "sunlight_absorbed_by_an_opaque_piece_percent": 73, "daylight_through_a_10_nm_film_percent": 53, "width_of_hyperbolic_range_eV": 0.0, "absorption_of_a_small_sphere_in_water_um2_per_um3": {"400 to 700 nm": 8.4, "700 to 1350 nm": 1.5}, "mean_interband_ε2_from_800_to_2500_nm": 0.99}, "structure": {"cell": {"a": 4.536, "b": 8.452, "c": 18.217}, "sites": [["Sr", "2a", 0, 0, 0], ["Sr", "8l", 0, 0.2264, 0.3351], ["Ca", "2d", 0.5, 0, 0.5], ["As", "4h", 0, 0.2451, 0.5], ["As", "4j", 0.5, 0, 0.2851]], "relaxed_in": "r²SCAN+rVV10", "starting_structure": "a calculated one from the Alexandria database"}, "ground_state": {"method": "r²SCAN+rVV10", "program": "dft", "energy_above_hull_meV_per_atom": 112, "magnetic_order": "none"}, "notes_on_the_results": {"notes": ["In this method it is a semimetal, whose few free carriers depend on how the Fermi level is smeared. Their plasma energy comes out about 0.4 eV (0.3 along a, 0.5 along b and 0.3 along c), which is too rough to count as a value, and the plasmon gets none either.", "Up to 8 eV, the mean ε₂ of the transitions between bands has a local peak of 8.8 at 3.1 eV. It is already over 1 at 0.3 eV, the lowest energy that is looked at, so no onset is given. But it falls under 1 higher up. Counting only energies below 5 eV, it stays there longest from 0.32 eV, and that stretch ends at 1.23 eV.", "At 633 nm, depending on the polarisation, it reflects 28% along a, 25% along b and 30% along c, a contrast of 5 points.", "The absorption of a small sphere of it in water has no strong, clear peak between 0.5 and 5 eV, but rises to 71 μm² per μm³ by 5 eV. The sphere's plasmon needs ε₁ near −3.5 and a small ε₂.", "From 4.32 eV to 5.59 eV, ε₁ is negative for one polarisation and positive for another, and that is the widest of several such stretches. But to count as hyperbolic it has to be larger in size than ε₂ in both, and no such range is 0.05 eV wide. Within that stretch it comes nearest at 5.00 eV, where ε is 1.5 + 7.0i along a, 1.7 + 5.5i along b and −1.9 + 4.2i along c.", "The remaining notes are on the crystal's structure and ground state.", "The ground state's bands, in r²SCAN+rVV10, touch or overlap only slightly, and that functional can close a real gap."]}, "run_times": {"this_property": ["r²SCAN+rVV10 single point with independent-particle optics (10 atoms, 200 k-points, 100-point k-mesh for the optics, 184 bands, k·p interpolation between the k-points): 41 s on 16 vCPUs (AMD EPYC)."]}}